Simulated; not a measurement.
{"formula": "Ba2Mg2Sb3", "space_group": "C2/m", "property": "dielectric response", "method": {"name": "r²SCAN perturbation theory for the field, and r²SCAN+rVV10 finite displacements for the vibrations, at 0 K", "program": "dft", "known_error": "In our tests against measurements, in r²SCAN, electronic permittivities of main-group and closed-shell compounds were typically 4% too high (65 crystals), and static ones under 20 were 4% off (85, mostly measured at room temperature)."}, "notes": ["In our tests on crystals that have gaps under 1.5 eV and no Pb or Bi, the electronic permittivity was up to 40% off.", "The indices and the reflectance, at normal incidence, hold well below the gap and above the vibrations, and the polarisability is by Clausius and Mossotti's relation. A single permittivity is a mean over directions, and the single index and the reflectance follow from the mean electronic permittivity. The principal indices are listed lowest first, and the birefringence is their spread.", "Tensors have x along a and y in the plane of a and b, and a Born tensor is that of the atom at its site's listed position, with a row for each direction of the field. An element's sites are numbered in the structure's order.", "The listed frequencies are harmonic, at Γ and transverse, with each degenerate set given once. Stability away from Γ wasn't calculated.", "The values leave out spin–orbit coupling."], "caution": "Some of these results are doubtful; see the notes after them.", "structure": {"cell": {"a": 18.174, "b": 4.817, "c": 13.476, "beta": 126.14}, "sites": [["Ba", "4i", 0.1088, 0, 0.4554], ["Ba", "4i", 0.2327, 0, 0.8346], ["Mg", "4i", 0.0855, 0, 0.1526], ["Mg", "4i", 0.4636, 0, 0.1847], ["Sb", "4i", 0.111, 0, 0.9598], ["Sb", "4i", 0.3466, 0, 0.6992], ["Sb", "4i", 0.4252, 0, 0.3727]], "relaxed_in": "r²SCAN+rVV10", "starting_structure": "a calculated one from the Alexandria database"}, "values": {"static_permittivity": 16.2, "electronic_permittivity": 9.92, "ionic_permittivity": 6.24, "refractive_index": 3.15, "principal_refractive_indices": [3.066, 3.145, 3.234], "birefringence": 0.168, "reflectance_below_the_gap": 0.268, "electronic_polarisability_Å3_per_formula_unit": 42.5, "static_permittivity_tensor": [[15.9, 0, 0.8], [0, 15.6, 0], [0.8, 0, 17.0]], "electronic_permittivity_tensor": [[9.45, 0, 0.23], [0, 9.89, 0], [0.23, 0, 10.4]], "born_charges_e": [{"site": "Ba1", "mean": 2.59, "tensor": [[2.68, 0, 0.04], [0, 2.56, 0], [-0.18, 0, 2.53]]}, {"site": "Ba2", "mean": 2.62, "tensor": [[2.91, 0, 0.26], [0, 2.34, 0], [0.75, 0, 2.62]]}, {"site": "Mg1", "mean": 1.71, "tensor": [[1.75, 0, -0.26], [0, 1.87, 0], [-0.24, 0, 1.5]]}, {"site": "Mg2", "mean": 1.66, "tensor": [[1.55, 0, -0.06], [0, 1.77, 0], [-0.5, 0, 1.66]]}, {"site": "Sb1", "mean": -3.08, "tensor": [[-3.11, 0, -0.16], [0, -2.92, 0], [-0.12, 0, -3.23]]}, {"site": "Sb2", "mean": -3.09, "tensor": [[-3.49, 0, 0.01], [0, -3.09, 0], [0.05, 0, -2.68]]}, {"site": "Sb3", "mean": -2.41, "tensor": [[-2.29, 0, 0.17], [0, -2.53, 0], [0.23, 0, -2.41]]}], "infrared_active_frequencies_cm-1": [59, 63, 68, 75, 83, 89, 91, 95, 96, 107, 110, 124, 185, 197, 209, 230, 244, 256], "permittivity_that_each_adds": [0.22, 0.0, 0.02, 0.11, 0.63, 0.26, 0.57, 1.02, 0.72, 0.16, 0.93, 0.04, 0.31, 0.33, 0.49, 0.11, 0.17, 0.15], "other_optical_frequencies_cm-1": [49, 56, 59, 67, 68, 69, 71, 81, 86, 89, 96, 106, 121, 125, 169, 188, 203, 214, 232, 233, 269], "highest_polar_longitudinal_frequency_cm-1": 263}, "ground_state": {"method": "r²SCAN+rVV10", "program": "dft", "energy_above_hull_meV_per_atom": 0, "magnetic_order": "none"}, "notes_on_the_results": {"notes": ["The least direct gap is only 0.54 eV in r²SCAN+rVV10, whose gaps are usually too narrow, so the electronic permittivity and the figures that grow with it may be too large. In our tests r²SCAN's ε∞ was 7% above measurement in GaAs, but 29% in Cu₂O, whose band edge has d states.", "Of the 6.24 that the ions add to the mean permittivity, 1.02 comes from the vibration at 95 cm⁻¹ (kinetic energy 50% Ba and 46% Sb), 0.93 from that at 110 cm⁻¹ (53% Ba and 46% Sb) and 0.72 from that at 96 cm⁻¹ (55% Ba and 43% Sb). The lowest vibration that adds 0.1 or more is at 59 cm⁻¹ (66% Ba and 29% Sb), and adds 0.22. The polar vibrations' mean frequency, weighted by what each adds and taken over inverse squares, is 102 cm⁻¹.", "The lowest optical vibration's kinetic energy is 68% Sb and 31% Ba, and the highest one's 91% Mg.", "The structure's symmetry forbids piezoelectricity.", "The remaining notes are on the crystal's structure and ground state.", "In r²SCAN+rVV10, a gap as narrow as this crystal's is often half the real one, or less."]}, "run_times": {"this_property": ["r²SCAN+rVV10 finite-difference Γ-point phonons with their ground state (14 atoms, 80 k-points): 2.7 min on 16 vCPUs (AMD EPYC).", "r²SCAN DFPT permittivity and Born charges with their ground state (14 atoms, 80 k-points, further k-points of its own for the field's response): 99 s on 16 vCPUs (AMD EPYC).", "Together these used 69 vCPU-minutes."]}}